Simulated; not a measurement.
{"material": "Fe(110) on N-ended TaN(11−21) (ε-TaN structure)", "family": "metal films on conducting carbides and nitrides", "design": {"metal": "Fe(110)", "substrate": "epsilon-TaN(11-21):N"}, "interface": "Fe(110) on N-ended TaN(11−21) (ε-TaN structure)", "metal_structure": "bcc", "model": "A clean film on a clean face, at 0 K. It is strained to a common cell with at least six of its atoms to a layer, and never to a smaller one or a multiple of that, even where the two lattices match, so it usually meets the face at many different sites. The work of adhesion is the work to part them, or twice the metal's surface energy if that is less. The contact angle follows from it by the Young–Dupré equation.", "method": "r²SCAN+rVV10 with PAW at 450 eV, in the DFT code. The learned potential PET-MAD searched for the face's reconstruction and the film's placing, and DFT relaxed the lowest that it found, with the ceramic's lower half held and the film's outer layers rigid. There is no dipole correction. Each material's crystal and surface energy, and an insulator's band edges, were calculated once beforehand, and aren't among this design's timed runs.", "check_against_measurements": {"summary": "The work of adhesion was compared with published wetting, mostly read at second hand (Samsonov 1980, Xiao 1996, Nicholas 1998, Frage 2002, and others). Nearly all is of liquid drops, whose works were divided by 0.78, the median ratio of the liquids' measured tensions to the calculated surface energies. Only six pairs on these crystals were scored, too few for a verdict. Changes between Ag, Cu, Co and Ni on TiN were 0.89 J/m² off, against 1.68 for predicting none. The one change of substrate was 2.7 J/m² off, against a single doubtful angle for Co on ZrN, so the least change is supported only for a change of metal. On TiN and TiC, Ag, Cu, Co and Sn came out 0.5 to 1.2 J/m² too high. Pairs that reacted in the laboratory or were disputed were left out, though some are allowed here, such as Co on TiC. The angle was not scored, and the height is unchecked. Those six are all on the rock salt structure. Two that were found later, Cu on Mo₂C and Ag on Ti₂SnC, were missed by 0.1 and 0.2 J/m². The second was calculated to wet fully, so its value is just twice silver's surface energy. The other structures are unchecked, as are films of Sb, Bi and compounds.", "properties": {"work of adhesion": {"bar": "missed, with an error in a change of 1.30 J/m² where at most 0.45 was allowed, on 4 independent changes where 8 were needed", "least_change_taken_as_resolved": "1.5 J/m²"}}}, "warnings": ["This face's ending names its highest atoms, or an ionic crystal's highest cation, which needn't make up its whole outer plane.", "PET-MAD has no spin and distorts iron films, so this placing is little better than random. A defect left in the film can lower the work by about 0.25 J/m².", "The pair was screened for reactions by a potential with no spin, which can miss this metal's."], "work_of_adhesion_J_per_m2": 3.38, "work_to_part_J_per_m2": 3.38, "work_to_part_before_sides_relax_J_per_m2": 3.97, "work_to_part_by_PET_MAD_J_per_m2": 4.26, "given_back_as_sides_relax_J_per_m2": {"film": 0.2, "ceramic": 0.4}, "contact_angle_degrees": 79, "metal_surface_energy_J_per_m2": 2.84, "ceramic_surface_energy_mean_of_both_faces_J_per_m2": 3.29, "first_layer_above_highest_ceramic_atom_angstrom": 1.43, "first_layer_to_nearest_ceramic_atom": {"Fe–Ta": {"least_angstrom": 2.48, "mean_angstrom": 2.74, "film_atoms": 12, "film_atoms_near_the_least": 8, "near_means_within_angstrom": 0.35}, "Fe–N": {"least_angstrom": 1.9, "mean_angstrom": 2.36, "film_atoms": 12, "film_atoms_near_the_least": 8, "near_means_within_angstrom": 0.35}}, "in_the_top_angstrom_of_a_cell_of_the_bare_face": "2 N and 1 Ta", "area_angstrom2": 70.0, "film_principal_strains": [0.0495, -0.0354], "angle_as_laid_between_film_shortest_in_plane_bond_and_face_shortest_repeat_degrees": 11.5, "k_mesh": [3, 3, 1], "crystals": ["TaN is indexed in P-62m, with a = 5.189 Å, c = 2.904 Å, as DFT relaxed it. It started from the Crystallography Open Database's entry 2106407, which PET-MAD relaxed first."], "structure_relaxed_by_PET_MAD": {"cell_angstrom": [[-5.101, 5.886, 0.0], [-6.792, -5.886, 0.0], [0.0, 0.0, 26.574]], "elements": ["Ta", "Ta", "N", "N", "N", "N", "N", "N", "Ta", "Ta", "Ta", "Ta", "Ta", "Ta", "N", "N", "N", "N", "N", "N", "Ta", "Ta", "Ta", "Ta", "Ta", "Ta", "N", "N", "N", "N", "N", "N", "Ta", "Ta", "Ta", "Ta", "Ta", "Ta", "N", "N", "N", "N", "N", "N", "Ta", "Ta", "Ta", "Ta", "Ta", "Ta", "N", "N", "N", "N", "N", "N", "Ta", "Ta", "Ta", "Ta", "Fe", "Fe", "Fe", "Fe", "Fe", "Fe", "Fe", "Fe", "Fe", "Fe", "Fe", "Fe", "Fe", "Fe", "Fe", "Fe", "Fe", "Fe", "Fe", "Fe", "Fe", "Fe", "Fe", "Fe", "Fe", "Fe", "Fe", "Fe", "Fe", "Fe", "Fe", "Fe", "Fe", "Fe", "Fe", "Fe", "Fe", "Fe", "Fe", "Fe", "Fe", "Fe", "Fe", "Fe", "Fe", "Fe", "Fe", "Fe"], "positions_angstrom": [[-6.906, 1.307, 13.676], [-7.766, -4.49, 13.684], [-4.719, -1.585, 13.688], [-3.874, 4.353, 13.808], [-8.204, -2.566, 14.288], [-7.534, 3.182, 13.908], [-2.246, -0.124, 13.25], [-8.22, -0.106, 13.122], [-5.881, 4.22, 13.136], [-6.693, -1.617, 13.106], [-10.18, 0.425, 13.259], [-4.22, 0.371, 13.046], [-3.716, -2.609, 12.205], [-2.902, 3.283, 12.31], [-5.979, 0.077, 11.82], [-6.832, -5.823, 11.868], [-7.03, 3.889, 11.314], [-7.916, -2.023, 11.356], [-9.653, 1.586, 11.423], [-3.674, 1.633, 11.394], [-5.763, 2.118, 11.116], [-6.619, -3.769, 11.149], [-8.052, 0.131, 11.097], [-2.09, 0.143, 11.124], [-5.098, -0.979, 10.237], [-4.248, 4.906, 10.286], [-7.408, 1.687, 9.768], [-1.462, 1.687, 9.768], [-3.323, -0.333, 9.424], [-9.269, -0.333, 9.424], [-5.99, -2.645, 9.424], [-5.144, 3.241, 9.424], [-9.493, 1.805, 9.216], [-3.546, 1.805, 9.216], [-7.229, 3.767, 9.216], [-8.074, -2.119, 9.216], [-6.525, 0.669, 8.24], [-7.37, -5.217, 8.24], [-3.699, -2.589, 7.776], [-9.646, -2.589, 7.776], [-5.583, -4.575, 7.514], [-4.737, 1.311, 7.514], [-1.468, -1.012, 7.514], [-7.414, -1.012, 7.514], [-5.8, -2.434, 7.27], [-4.955, 3.452, 7.27], [-3.557, -0.493, 7.268], [-9.503, -0.493, 7.268], [-7.876, 2.227, 6.273], [-8.721, -3.659, 6.273], [-5.188, -0.877, 5.946], [-4.342, 5.009, 5.946], [-6.117, 2.947, 5.5], [-6.962, -2.939, 5.5], [-8.841, 0.586, 5.503], [-2.894, 0.586, 5.503], [-5.856, -4.749, 5.502], [-5.01, 1.137, 5.502], [-1.259, -0.765, 5.502], [-7.205, -0.765, 5.502], [-9.206, 0.814, 15.725], [-11.988, 3.855, 15.638], [-11.514, 1.409, 15.74], [-11.719, -0.956, 15.36], [-14.476, 4.434, 15.241], [-13.981, 2.123, 15.718], [-14.308, -0.196, 15.206], [-13.484, -2.791, 15.591], [-16.474, 1.787, 15.151], [-16.652, -0.652, 15.367], [-9.105, 2.958, 14.929], [-11.842, 6.398, 15.888], [-7.977, 1.777, 17.422], [-10.731, 5.038, 17.393], [-10.296, 2.681, 17.16], [-10.583, -0.08, 17.289], [-13.275, 5.215, 17.255], [-12.631, 2.667, 17.515], [-13.13, 0.486, 17.162], [-12.616, -1.682, 17.359], [-15.54, 3.391, 17.098], [-15.476, 0.773, 17.048], [-15.188, -1.598, 17.11], [-17.519, 1.836, 17.299], [-9.036, 0.716, 19.055], [-11.586, 3.659, 19.055], [-11.443, 1.206, 19.055], [-11.3, -1.246, 19.055], [-13.993, 4.149, 19.055], [-13.85, 1.697, 19.055], [-13.707, -0.756, 19.055], [-13.564, -3.208, 19.055], [-16.257, 2.187, 19.055], [-16.114, -0.265, 19.055], [-9.179, 3.168, 19.055], [-11.729, 6.111, 19.055], [-7.904, 1.696, 21.074], [-10.454, 4.64, 21.074], [-10.311, 2.187, 21.074], [-10.168, -0.266, 21.074], [-12.861, 5.13, 21.074], [-12.718, 2.678, 21.074], [-12.575, 0.225, 21.074], [-12.432, -2.228, 21.074], [-15.125, 3.168, 21.074], [-14.982, 0.716, 21.074], [-14.839, -1.737, 21.074], [-17.389, 1.206, 21.074]]}, "structure_relaxed_by_DFT": {"cell_angstrom": [[-5.101, 5.886, 0.0], [-6.792, -5.886, 0.0], [0.0, 0.0, 26.574]], "elements": ["Ta", "Ta", "N", "N", "N", "N", "N", "N", "Ta", "Ta", "Ta", "Ta", "Ta", "Ta", "N", "N", "N", "N", "N", "N", "Ta", "Ta", "Ta", "Ta", "Ta", "Ta", "N", "N", "N", "N", "N", "N", "Ta", "Ta", "Ta", "Ta", "Ta", "Ta", "N", "N", "N", "N", "N", "N", "Ta", "Ta", "Ta", "Ta", "Ta", "Ta", "N", "N", "N", "N", "N", "N", "Ta", "Ta", "Ta", "Ta", "Fe", "Fe", "Fe", "Fe", "Fe", "Fe", "Fe", "Fe", "Fe", "Fe", "Fe", "Fe", "Fe", "Fe", "Fe", "Fe", "Fe", "Fe", "Fe", "Fe", "Fe", "Fe", "Fe", "Fe", "Fe", "Fe", "Fe", "Fe", "Fe", "Fe", "Fe", "Fe", "Fe", "Fe", "Fe", "Fe", "Fe", "Fe", "Fe", "Fe", "Fe", "Fe", "Fe", "Fe", "Fe", "Fe", "Fe", "Fe"], "positions_angstrom": [[-6.912, 1.368, 13.624], [-7.73, -4.51, 13.59], [-4.687, -1.532, 13.675], [-3.873, 4.261, 13.732], [-8.185, -2.644, 14.15], [-7.475, 3.263, 13.924], [-2.226, -0.133, 13.229], [-8.209, -0.105, 13.19], [-5.857, 4.191, 13.094], [-6.67, -1.597, 13.124], [-10.223, 0.306, 13.176], [-4.202, 0.373, 13.107], [-3.702, -2.621, 12.232], [-2.837, 3.246, 12.282], [-5.967, 0.104, 11.824], [-6.825, -5.831, 11.825], [-7.048, 3.886, 11.298], [-7.882, -1.992, 11.336], [-9.658, 1.587, 11.404], [-3.688, 1.615, 11.38], [-5.777, 2.113, 11.107], [-6.614, -3.776, 11.131], [-8.056, 0.143, 11.118], [-2.094, 0.131, 11.116], [-5.104, -0.973, 10.237], [-4.252, 4.906, 10.248], [-7.408, 1.687, 9.768], [-1.462, 1.687, 9.768], [-3.323, -0.333, 9.424], [-9.269, -0.333, 9.424], [-5.99, -2.645, 9.424], [-5.144, 3.241, 9.424], [-9.493, 1.805, 9.216], [-3.546, 1.805, 9.216], [-7.229, 3.767, 9.216], [-8.074, -2.119, 9.216], [-6.525, 0.669, 8.24], [-7.37, -5.217, 8.24], [-3.699, -2.589, 7.776], [-9.646, -2.589, 7.776], [-5.583, -4.575, 7.514], [-4.737, 1.311, 7.514], [-1.468, -1.012, 7.514], [-7.414, -1.012, 7.514], [-5.8, -2.434, 7.27], [-4.955, 3.452, 7.27], [-3.557, -0.493, 7.268], [-9.503, -0.493, 7.268], [-7.876, 2.227, 6.273], [-8.721, -3.659, 6.273], [-5.188, -0.877, 5.946], [-4.342, 5.009, 5.946], [-6.117, 2.947, 5.5], [-6.962, -2.939, 5.5], [-8.841, 0.586, 5.503], [-2.894, 0.586, 5.503], [-5.856, -4.749, 5.502], [-5.01, 1.137, 5.502], [-1.259, -0.765, 5.502], [-7.205, -0.765, 5.502], [-9.227, 0.836, 15.633], [-12.016, 3.605, 15.666], [-11.57, 1.222, 15.721], [-11.625, -1.14, 15.551], [-14.375, 4.306, 15.48], [-14.192, 1.89, 15.639], [-14.062, -0.533, 15.388], [-13.827, -3.04, 15.726], [-16.605, 2.18, 15.411], [-16.578, -0.307, 15.548], [-9.561, 3.17, 15.341], [-12.056, 6.077, 15.819], [-8.196, 1.766, 17.624], [-10.768, 4.683, 17.602], [-10.567, 2.275, 17.615], [-10.471, -0.215, 17.59], [-13.202, 5.162, 17.644], [-13.02, 2.722, 17.641], [-12.903, 0.282, 17.576], [-12.716, -2.122, 17.609], [-15.449, 3.222, 17.549], [-15.293, 0.764, 17.548], [-15.156, -1.669, 17.529], [-17.661, 1.303, 17.611], [-9.33, 0.772, 19.601], [-11.88, 3.716, 19.601], [-11.737, 1.263, 19.601], [-11.594, -1.19, 19.601], [-14.287, 4.206, 19.601], [-14.144, 1.754, 19.601], [-14.001, -0.699, 19.601], [-13.858, -3.152, 19.601], [-16.551, 2.244, 19.601], [-16.408, -0.208, 19.601], [-9.473, 3.225, 19.601], [-12.023, 6.168, 19.601], [-8.198, 1.753, 21.62], [-10.748, 4.696, 21.62], [-10.605, 2.244, 21.62], [-10.462, -0.209, 21.62], [-13.155, 5.187, 21.62], [-13.012, 2.734, 21.62], [-12.869, 0.282, 21.62], [-12.726, -2.171, 21.62], [-15.419, 3.225, 21.62], [-15.276, 0.772, 21.62], [-15.133, -1.68, 21.62], [-17.683, 1.263, 21.62]]}, "run_times": ["search of a film's placings with PET-MAD (108 atoms): 157 s on 16 vCPUs (AMD EPYC).", "r²SCAN+rVV10 relaxation of a slab (108 atoms): 1,099 s on 60 vCPUs (AMD EPYC).", "r²SCAN+rVV10 relaxation of a slab, 5 runs (48 to 60 atoms): 78 to 338 s each on 16 vCPUs (AMD EPYC, Intel Xeon)."]}